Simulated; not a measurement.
{"formula": "Tl2AsCl5", "space_group": "I4mm", "property": "band gap", "method": {"name": "HSE06, without phonons or spin–orbit coupling, but for the values that name the coupling", "program": "dft", "known_error": "In our tests on ten halides of Tl or Pb, HSE06 without spin–orbit coupling missed the measured gap by 0.3 eV on average, either way."}, "notes": ["The change that spin–orbit coupling makes to the gap is from HSE06 made self-consistent with it.", "In our tests on five halides of Tl or Pb, HSE06's gap with the coupling was 0.4 to 1.0 eV narrower than the measured one.", "Coordinates of k are in the reciprocal axes of the conventional cell."], "structure": {"cell": {"a": 7.293, "c": 8.517}, "sites": [["Tl", "4b", 0, 0.5, 0], ["As", "2a", 0, 0, 0.2463], ["Cl", "2a", 0, 0, 0.5021], ["Cl", "8c", 0.2419, 0.2419, 0.2476]], "relaxed_in": "r²SCAN+rVV10", "starting_structure": "a calculated one from the Alexandria database"}, "values": {"band_gap_eV": 3.95, "gap_type": "indirect", "valence_top_at": "zone-boundary point k = (0, 0, 1)", "conduction_bottom_at": "zone-boundary point k = (0.5, 0, 0.5)", "least_direct_gap_eV": 4.1, "least_direct_gap_at": "zone-boundary point k = (0, 0, 1)", "band_gap_with_spin_orbit_eV": 3.75, "gap_type_with_spin_orbit": "direct, or nearly so", "least_direct_gap_with_spin_orbit_eV": 3.75}, "ground_state": {"method": "r²SCAN+rVV10", "program": "dft", "energy_above_hull_meV_per_atom": 25, "band_gap_eV": 3.28, "band_gap_with_spin_orbit_eV": 3.21, "magnetic_order": "none"}, "run_times": {"this_property": ["HSE06 single point with band energies, 2 runs (8 atoms): 9 s (16 k-points, bands at 1 k-point) and 19 s (3×3×3 k-mesh, bands at 4 k-points) on 16 vCPUs.", "HSE06+SOC single point with band energies (8 atoms, 16 k-points, bands at 1 k-point): 59 s on 16 vCPUs (Intel Xeon).", "Together these used 23 vCPU-minutes."]}}